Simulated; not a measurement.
{"formula": "CsCeBeSe4", "space_group": "P2_1/m", "property": "plasma frequency and Fermi velocity", "method": {"name": "r²SCAN+rVV10", "program": "The DFT code and BoltzTraP2 26.3.1", "known_error": "In our tests on 28 metals, its plasma frequencies missed the measured ones by 13% in the median and were mostly too high, most of all in the magnets Fe and FeSn, at 1.7 and 2.6 times the measured."}, "notes": ["BoltzTraP2 interpolated the bands from 1072 irreducible k-points. The sums over the Fermi surface are at 300 K, without spin–orbit coupling. The plasma frequency is Drude's, unscreened. All electrons are taken to have one mean free path λ, which isn't calculated. Correlations that make electrons heavier are left out.", "These are the figures of the magnetic order that is given, and can change much with that order.", "Where Ce's 4f states lie at the Fermi level, their correlation can make the real velocity and plasma frequency far lower.", "The remaining notes are on the crystal's structure and ground state.", "r²SCAN leaves the 4f electron of trivalent Ce at the Fermi level, which can make an insulator a metal. A partly filled 4f shell has several states in r²SCAN, and a calculation can end in one that is up to 0.1 eV per atom above the lowest.", "r²SCAN+rVV10 can give a metal moments that are too large, or that the real one lacks, and can choose the wrong order."], "caution": "Some of these results are doubtful; see the notes after them.", "structure": {"cell": {"a": 7.051, "b": 5.773, "c": 9.931, "beta": 104.58}, "sites": [["Cs", "2e", 0.2368, 0.25, 0.0389], ["Ce", "2e", 0.2633, 0.25, 0.5536], ["Be", "2e", 0.7376, 0.25, 0.6611], ["Se", "2e", 0.5505, 0.25, 0.8041], ["Se", "2e", 0.5973, 0.25, 0.4347], ["Se", "4f", 0.0058, 0.0038, 0.3019]], "relaxed_in": "r²SCAN+rVV10", "starting_structure": "a calculated one from the Alexandria database"}, "values": {"plasma_frequency_eV": 2.36, "rms_fermi_velocity_1e5_m_per_s": 3.68, "resistivity_times_mean_free_path_1e-16_ohm_m2": 65.7, "lowest_plasma_frequency_eV": 0.06, "highest_plasma_frequency_eV": 4.08, "resistivity_times_mean_free_path_along_best_axis_1e-16_ohm_m2": 22.2, "resistivity_times_mean_free_path_along_worst_axis_1e-16_ohm_m2": null, "spin_polarisation_of_current_percent": -46}, "ground_state": {"method": "r²SCAN+rVV10", "program": "dft", "energy_above_hull_meV_per_atom": 57, "magnetic_order": "ferromagnetic", "kind_of_order_is_decided_in_this_method": false}, "notes_on_the_results": {"notes": ["The plasma frequency is 4.08 eV along b, 0.18 along a and 0.06 normal to the ab plane, with a root mean square of 2.36.", "The resistivity times λ is 22.2 × 10⁻¹⁶ Ω m² along b, 2500 along a and 6900 normal to the ab plane, with a harmonic mean of 65.7. A product of over 999 isn't given as a value, since it is only rough, and the k-mesh's noise can make it far too low.", "The mean plasma frequency is 1.22 eV for the majority spin and 2.02 eV for the minority spin, which add in squares. In these sums the two spins have 0.40 and 0.04 states per eV and atom, with root-mean-square velocities of 2.00 and 10.9 × 10⁵ m/s. With one relaxation time, the current's spin polarisation is 46%, in favour of the minority spin.", "A plasma frequency under 0.2 eV may be mostly the k-mesh's noise.", "Its free electrons move almost only along one direction. Such a metal often opens a gap by a Peierls distortion, which needs a larger cell or less symmetry than the relaxation allows.", "The remaining notes are on the crystal's structure and ground state.", "The magnetic order is undecided, since the lowest states are too close to rank with confidence."]}, "run_times": {"this_property": ["r²SCAN+rVV10 single point with band energies, 8 runs (14 atoms, 240 k-points, spin-polarised): from 65 s to 2.4 min (both of those: bands at 320 k-points) on 16 vCPUs, summing to 13 min.", "BoltzTraP2, band interpolation and Boltzmann transport, 4 runs (14 atoms, 13 bands): from 6 s (158 irreducible k-points) to 10 s (1,072 irreducible k-points) on 4 vCPUs (AMD EPYC), summing to 30 s.", "Together these used 3.5 vCPU-hours."]}}